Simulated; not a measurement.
{"formula": "Au4InSn5", "space_group": "Immm", "property": "electric field gradients and quadrupole couplings", "method": {"name": "r²SCAN", "program": "dft", "known_error": "These runs use's own PAW data, which differ from the ground state's."}, "notes": ["The gradients are for atoms at rest. Vzz is the tensor's principal value of largest size. A coupling is the size of eQVzz/h, for the isotope's tabulated quadrupole moment Q (Stone, IAEA, INDC(NDS)-0833, 2021). A site's number counts its element's sites in the structure's order.", "Spin–orbit coupling is left out, which can move the gradients at and beside Au, In and Sn. In our tests it moved some heavy elements' by next to nothing, and Bi's in Bi₂Se₃ by over half."], "caution": "Some of these results are doubtful; see the notes after them.", "structure": {"cell": {"a": 4.389, "b": 7.406, "c": 15.721}, "sites": [["Au", "4g", 0, 0.2367, 0], ["Au", "4i", 0, 0, 0.292], ["In", "2b", 0, 0.5, 0.5], ["Sn", "2c", 0.5, 0.5, 0], ["Sn", "8l", 0, 0.28, 0.1722]], "relaxed_in": "r²SCAN", "starting_structure": "a calculated one from the Alexandria database"}, "values": {"sites": {"Au1": {"Vzz_1e21_V_per_m2": -13.7, "asymmetry": 0.59, "Vzz_axis": "along c (towards a neighbouring Sn)", "isotope": "197Au", "quadrupole_coupling_size_MHz": 181, "highest_NQR_line_MHz": 95.8}, "Au2": {"Vzz_1e21_V_per_m2": 13.5, "asymmetry": 0.7, "Vzz_axis": "along c", "isotope": "197Au", "quadrupole_coupling_size_MHz": 178, "highest_NQR_line_MHz": 96.2}, "In": {"Vzz_1e21_V_per_m2": 27.5, "asymmetry": 0.42, "isotope": "115In", "quadrupole_coupling_size_MHz": 514, "highest_NQR_line_MHz": 84.4}, "Sn1": {"Vzz_1e21_V_per_m2": 17.1, "asymmetry": 0.37}, "Sn2": {"Vzz_1e21_V_per_m2": -2.52, "asymmetry": 0.56}}}, "ground_state": {"method": "r²SCAN", "program": "dft", "energy_above_hull_meV_per_atom": 57, "magnetic_order": "none"}, "notes_on_the_results": {"notes": ["By Löwdin's projections in the DFT code, Au1's d orbitals hold 9.62 electrons, and dxy + dx²−y² − (dxz + dyz)/2 − dz² is +0.03, with z along the axis of Vzz; Au2's d orbitals hold 9.59 electrons, and dxy + dx²−y² − (dxz + dyz)/2 − dz² is −0.05, with z along the axis of Vzz. These counts move charge from anions to cations, so they compare only between sites with like neighbours, and to about 0.03 electron. A positive imbalance makes Vzz more positive, but uneven p orbitals, which aren't counted, often outweigh it.", "The gradient at Au1 and Au2 is less sure than the known error says. Those of linear gold(I) were 11 to 38% too small, and those of square-planar gold(III) up to 1.9 mm/s off, most of all where the measured one is near zero.", "At In, Sn1 and Sn2, a coarser mesh of k-points may change the gradient by up to a quarter, or by 0.04 × 10²¹ V/m² where it is small."]}, "run_times": {"this_property": ["r²SCAN single point with electric field gradients (10 atoms, 1,568 k-points): 25 s on 16 vCPUs (Intel Xeon).", "r²SCAN single point with electric field gradients on a coarser k-mesh as a check (10 atoms, 800 k-points): 78 s on 4 vCPUs (Intel Xeon).", "r²SCAN single point (10 atoms, 432 k-points): 15 s on 16 vCPUs (AMD EPYC).", "Together these used 16 vCPU-minutes."]}}